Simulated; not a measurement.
{"formula": "SnNb2O6", "space_group": "C2/c", "property": "core-level shift in X-ray photoemission", "of": {"line": "O 1s", "reference": "IrO₂, in space group 136"}, "method": {"name": "r²SCAN without spin–orbit coupling, with a core electron taken out of one atom in a supercell of 108 atoms, and the valence electrons relaxed (ΔSCF). Our own script subtracts the reference crystal's result", "program": "VASP 6.6.1, with our DFT code and pydefect 0.10.1 for a charged supercell's images", "known_error": "In our tests on 16 lines of oxides with a gap, 11 shifts were 0.4 to 1.5 eV above the measured ones, by 1.1 on average, and the others, which were Ti's and those of the narrow-gap Bi₂O₂Se, were up to 0.8 below them."}, "notes": ["The hole leaves the supercell charged. The screening part includes a correction of +0.29 eV for its periodic images, with the electrons' permittivity of 5.6 to 7.0 that our DFT code gives in r²SCAN.", "Counted from the valence band's top, as the known error's measurements of such crystals are too, a shift tells as much of that top as of the atom's charge. Counted from the Fermi level, as most spectra are, the line would lie higher by up to that top's real distance from the conduction band. The top is r²SCAN's, whose error differs between kinds of state, so a small shift between two crystals with unlike tops may be the functional's.", "The sites of O are numbered as the structure lists them, and a value without a site is the mean over its atoms.", "A positive shift is a higher binding energy than the reference's. The initial-state part is from the level's depth in the ground state, and the screening part is positive where the hole is screened less well than in the reference. Satellites, vibrations and surfaces are left out.", "The level's depth is from the crystal's own cell, and the screening part from two runs of the supercell with the same settings, with the hole and without. There the hole's atom is a species of its own, and the others may have softer PAW files.", "The reference was calculated at its measured structure.", "The remaining notes are on the crystal's structure and ground state.", "The gap in r²SCAN is typically 20 to 30% too narrow, by our tests."], "structure": {"cell": {"a": 17.168, "b": 4.892, "c": 5.586, "beta": 91.39}, "sites": [["Sn", "4e", 0, 0.2273, 0.25], ["Nb", "8f", 0.1699, 0.2407, 0.6749], ["O", "8f", 0.0729, 0.0804, 0.5929], ["O", "8f", 0.1435, 0.4602, 0.9269], ["O", "8f", 0.2191, 0.0609, 0.3508]], "relaxed_in": "r²SCAN", "starting_structure": "a measured one from the Crystallography Open Database"}, "values": {"binding_energy_from_the_valence_band_top_eV": 529.09, "binding_energy_shift_eV": -0.91, "initial_state_part_eV": -1.94, "screening_part_eV": 1.03, "binding_energy_from_the_valence_band_top_by_site_eV": {"O1": 529.09, "O2": 529.06, "O3": 529.12}, "binding_energy_shift_by_site_eV": {"O1": -0.91, "O2": -0.94, "O3": -0.88}, "initial_state_part_by_site_eV": {"O1": -1.89, "O2": -1.93, "O3": -1.99}, "screening_part_by_site_eV": {"O1": 0.99, "O2": 0.99, "O3": 1.11}, "counted_from": "the valence band's top", "reference_counted_from": "the Fermi level"}, "ground_state": {"method": "r²SCAN", "program": "our DFT code", "energy_above_hull_meV_per_atom": 0, "magnetic_order": "none"}, "run_times": {"this_property": ["Our DFT code, r²SCAN DFPT permittivity and Born charges with their ground state (18 atoms, 100 k-points, 768-point k-mesh for the field's response in a reduced basis): 5.5 min on 16 vCPUs (AMD EPYC).", "pydefect, image-charge correction: 2 s on 4 vCPUs (Intel Xeon).", "Its runs, timed or not, include those on its reference."]}}